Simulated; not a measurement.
{"formula": "Ba2IrSnN", "space_group": "P4/mmm", "property": "Bader charges", "method": {"name": "r²SCAN+rVV10, with Bader's analysis of the density", "program": "our DFT code", "known_error": "In our tests on over 100 crystals, our DFT code's and VASP's mean charges of an element differed by 0.01 e in the median, and by about 0.3 e at most, in perchlorates, where our DFT code's match a calculation with all the electrons."}, "notes": ["A Bader charge is not an oxidation state: in a salt it's usually smaller, and in an alloy it also counts how the atoms share the space.", "Our own script averages the atoms' charges, and gives any maximum of the density on a bond between two like atoms of a non-metal or metalloid to those atoms.", "Electrons between the atoms, as in an electride, count as an atom's unless the density has a maximum there.", "The values leave out spin–orbit coupling."], "structure": {"cell": {"a": 6.019, "c": 3.725}, "sites": [["Ba", "2e", 0, 0.5, 0.5], ["Ir", "1a", 0, 0, 0], ["Sn", "1c", 0.5, 0.5, 0], ["N", "1b", 0, 0, 0.5]], "relaxed_in": "r²SCAN+rVV10", "starting_structure": "a calculated one from the Alexandria database"}, "values": {"mean_charges_e": {"Ba": 1.23, "Ir": -0.17, "Sn": -1.07, "N": -1.23}, "mean_basin_volumes_Å3": {"Ba": 26.7, "Ir": 28.1, "Sn": 40.4, "N": 13.1}}, "ground_state": {"method": "r²SCAN+rVV10", "program": "our DFT code", "energy_above_hull_meV_per_atom": 145, "magnetic_order": "none"}, "run_times": {"this_property": ["Our DFT code, r²SCAN+rVV10 single point with Bader charges (5 atoms, 648 k-points): 25 s on 4 vCPUs (Intel Xeon)."]}}